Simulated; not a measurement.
{"formula": "RbCr3O5", "space_group": "C2/m", "property": "Bader charges", "method": {"name": "r²SCAN+U (U = 1 eV on Cr), with Bader's analysis of the density", "program": "our DFT code", "known_error": "In our tests on over 100 crystals, our DFT code's and VASP's mean charges of an element differed by 0.01 e in the median, and by about 0.3 e at most, in perchlorates, where our DFT code's match a calculation with all the electrons."}, "notes": ["Sites are numbered by element in the order of the structure's list, and are given only where an element's atoms differ by 0.05 e or more.", "A Bader charge is not an oxidation state: in a salt it's usually smaller, and in an alloy it also counts how the atoms share the space.", "Our own script averages the atoms' charges, and gives any maximum of the density on a bond between two like atoms of a non-metal or metalloid to those atoms.", "The remaining notes are on the crystal's structure and ground state.", "In our tests on oxides, the gap in r²SCAN with a U missed measured ones by 0.5 eV on average, and was about as often too wide as too narrow.", "r²SCAN+U can choose the wrong magnetic order, or give one to a crystal that really has none."], "caution": "The crystal's structure or ground state is in some doubt; see the notes after the results.", "values": {"mean_charges_e": {"Rb": 0.85, "Cr": 1.82, "O": -1.26}, "charges_of_unlike_sites_e": {"Cr1": 1.85, "Cr2": 1.85, "Cr3": 1.82, "Cr4": 1.79, "O1": -1.31, "O2": -1.26, "O3": -1.21, "O4": -1.27, "O5": -1.27}, "mean_basin_volumes_Å3": {"Rb": 21.2, "Cr": 7.8, "O": 12.1}}, "structure": {"cell": {"a": 16.671, "b": 2.997, "c": 10.117, "beta": 123.45}, "sites": [["Rb", "4i", 0.2457, 0, 0.3273], ["Cr", "2a", 0, 0, 0], ["Cr", "2c", 0, 0, 0.5], ["Cr", "4i", 0.3376, 0, 0.1092], ["Cr", "4i", 0.4778, 0, 0.7259], ["O", "4i", 0.0708, 0, 0.8856], ["O", "4i", 0.0888, 0, 0.4185], ["O", "4i", 0.2352, 0, 0.8847], ["O", "4i", 0.4237, 0, 0.8523], ["O", "4i", 0.433, 0, 0.3479]], "relaxed_in": "r²SCAN+U (U = 1 eV on Cr)", "starting_structure": "a guess, made by putting other elements into another crystal's structure, and relaxing or resizing it with learned potentials"}, "ground_state": {"method": "r²SCAN+U", "program": "our DFT code", "energy_above_hull_meV_per_atom": 0, "magnetic_order": "ferrimagnetic"}, "notes_on_the_results": {"notes": ["The remaining notes are on the crystal's structure and ground state.", "The lowest calculated mixture of competing phases rests on the fitted energy of Cr, with which that metal's compounds are usually off by 0.1 eV for each of its atoms, and seldom by over 0.3. Alloys and other metal-rich compounds of Cr are left out in r²SCAN+U, and one of them might lower the mixture."]}, "run_times": {"this_property": ["Our DFT code, r²SCAN+U single point with Bader charges (18 atoms, 216 k-points, spin-polarised): 46 s on 16 vCPUs (Intel Xeon)."]}}